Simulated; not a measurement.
{"formula": "In2O3", "space_group": "Ia-3", "property": "point defect", "of": {"defect": "Cr on In's site", "site": ["In", "24d", 0.2839, 0, 0.25]}, "method": {"name": "DD-RSH-CAM supercell at one k-point, with the atoms relaxed from where r²SCAN left them after a search in PBEsol, and corrected for its size", "program": "VASP 6.6.1, with our DFT code for the band gap and the permittivities, and pydefect 0.10.1 for the correction", "known_error": "Only four levels of V to Ni in semiconductors were checked, which were 0.5 eV from measured ones on average and up to 1.2; those tests had no relaxation in the hybrid. This method failed a later check on 3d metals on a host atom's site, though it would have passed without the cases in Ge. It missed 4 of 13 measured levels, and we allowed at most a fifth. With each missed one put at a band edge, it was off by 27% of the gap on average, and a guess of mid-gap by 28%. That leaves out 32 more, which it hadn't settled or hadn't been run for. Of the 8 in hosts other than Ge it missed 1, and was off by 19%, against that guess's 23%."}, "notes": ["Only the nearest neighbours are listed, so longer bonds may be left out. An element's sites are numbered in the order in which the structure lists them.", "The remaining notes are on the crystal's structure and ground state.", "The gap of an oxide of Zn, Cd, In or tetravalent Sn in r²SCAN is often half the real one."], "caution": "Some of these results are doubtful; see the notes after them.", "values": {"stable_charges": null, "transition_levels": null}, "structure": {"cell": {"a": 10.158}, "sites": [["In", "8a", 0, 0, 0], ["In", "24d", 0.2839, 0, 0.25], ["O", "48e", 0.0954, 0.1402, 0.6321]], "relaxed_in": "r²SCAN", "starting_structure": "a measured one from the Crystallography Open Database"}, "ground_state": {"method": "r²SCAN", "program": "our DFT code", "energy_above_hull_meV_per_atom": 0, "magnetic_order": "none"}, "notes_on_the_results": {"notes": ["Charges from +3 to −1 were calculated, in a supercell of 80 atoms whose images lie 10.2 Å apart. There, at one mean-value k-point, away from Γ, VASP relaxed 60 defect structures with PBEsol, and then, with r²SCAN, the best at each charge that the defect held. A relaxation stops, often at its first step in the second functional, once it is predicted to gain under 4 meV more in the first or 8 meV in the second, and that gain is counted. One that runs out of steps may have up to 50 meV left. The size correction (after Kumagai and Oba) uses a static permittivity of 10.5. Each of two sites of In had its own search through the charges. The numbers here are for the site In2, on which the defect costs least in PBEsol at a charge of +3.", "The defect's levels aren't settled, since at a charge of −1 a run didn't finish or didn't settle. The study goes on without counting those runs of the defect, so none of the numbers below is settled. That leaves no calculated state at a charge of −1, though one there may be stable. It may lie far lower, so any formation energy below may be far too high, and any charge beyond those that were calculated is a guess.", "VASP then relaxed the perfect cell and four of the defect's structures in DD-RSH-CAM, on the same lattice. The perfect cell's atoms moved by up to 0.02 Å, which gained 0.05 eV, and the defect's structures were given the same moves beforehand. The valence-band top is the perfect cell's highest level, moved by r²SCAN's step from its k-point to the true top. The gap of 3.70 eV is DD-RSH-CAM's by our DFT code on r²SCAN's structure, plus the 0.01 eV by which relaxing widened it at the cell's k-point. DD-RSH-CAM's share of exact exchange falls from 100% at short range to 23% at long range, which is the inverse of the crystal's electronic permittivity, and is half way between at 0.3 Å.", "As the Fermi level rises through the gap, the defect's charge goes from +2 to +1, then 0. (+2/+1) lies 1.09 eV above the valence-band top and 2.61 eV below the conduction-band bottom. (+1/0) lies 1.53 eV above the valence-band top and 2.17 eV below the conduction-band bottom.", "Counting from the valence-band top, the study from r²SCAN's energies, in HSE06's gap of 2.6 eV, has (+3/+2) at 0.48 eV; (+2/+1) at 1.03 eV; (+1/0) at 1.94 eV. That puts (+3/+2) 2.12 eV, (+2/+1) 1.57 eV and (+1/0) 0.66 eV below HSE06's conduction-band bottom.", "At a charge of +2, with one unpaired electron and 62% of the atoms' spin on one Cr, it has 6 O at 1.85 to 2.13 Å, where In had 6 O at 2.14 to 2.21 Å. At a charge of +1, with two unpaired electrons and 87% of the atoms' spin on one Cr, it has 6 O at 1.90 to 2.09 Å, where In had 6 O at 2.14 to 2.21 Å. At a charge of 0, with three unpaired electrons and 96% of the atoms' spin on one Cr, it has 6 O at 2.03 to 2.10 Å, where In had 6 O at 2.14 to 2.21 Å.", "The defect's own relaxation in DD-RSH-CAM gained 0.54 eV at +3, 0.54 eV at +2, 0.03 eV at +1 and 0.03 eV at 0.", "At a charge of +1 the defect can capture an electron from the conduction-band bottom, which frees 2.17 eV. Its luminescence isn't settled, since its levels aren't, so these numbers are only for information. The atoms then move, by 1.8 amu^½ Å in mass-weighted distance, and give 1.21 eV to phonons, so the emission peaks at 0.96 eV. Of that relaxation, 0.27 eV is the correction for the cell's size, mostly for the ions' polarisation beyond it. The motion and its forces are only those within the cell. By the forces that set off that motion, the phonons' mean energy is 74 meV, and so the Huang–Rhys factor is 16. That makes the band 0.71 eV wide at half its height in the cold, and 0.75 eV at 300 K. The two states' parabolas cross 0.19 eV up, which is the classical barrier to capture without light. Any error in DD-RSH-CAM's gap passes into these energies.", "At a charge of −1 at least one starting structure didn't settle, or rearranged the whole cell, and is left out. Where Cr has a partly filled d or f shell, its levels are less sure, since its starting structures and spins come from semilocal functionals, and a hybrid too can misplace such a shell.", "The levels on the other site are only for information, and are from r²SCAN's energies, counted from HSE06's valence-band top. On In1 it costs 0.17 eV more in mid-gap, and has (+3/+2) at 0.17 eV; (+2/+1) at 0.74 eV; (+1/0) at 1.43 eV, though that isn't settled. On In1 the levels aren't settled, since at a charge of −1 a run didn't finish or didn't settle. So a lower state on another site may have been missed.", "No functional gave this defect settled charges or levels, so there are none to compare.", "Across a series of dopants on In's site in this crystal, r²SCAN and HSE06 mostly agree on the trend of the levels that both give as values. Among 13 dopants, 40 pairs of those levels have the same charges and lie at least 5% of the gap apart in some functional, and both put 38 of these pairs in the same order. That leaves out any level that one of them doesn't settle, on which they may agree less. On whether a dopant can turn positive, negative, both or neither anywhere in the gap, they agree for 12 of the 14 whose stable charges both give. DD-RSH-CAM has too few of those levels to be compared."]}, "run_times": {"this_property": ["Our DFT code, r²SCAN DFPT permittivity and Born charges with their ground state (40 atoms, 3×3×3 k-mesh, further k-points of its own for the field's response): 66 s on 16 vCPUs (AMD EPYC).", "Our DFT code, RPA@r²SCAN dielectric matrix at one q-point with its ground state (40 atoms, 1 k-point, 2,186 empty bands, 100 eV screening cutoff): 75 s on 16 vCPUs (AMD EPYC).", "Our DFT code, DD-RSH-CAM single point (40 atoms, 3×3×3 k-mesh): 2.2 min on 16 vCPUs (AMD EPYC).", "Our DFT code, DD-RSH-CAM's screened stand-in single point with band energies (40 atoms, 3×3×3 k-mesh, bands at 4 k-points): 3.5 min on 32 vCPUs (AMD EPYC).", "Our DFT code, r²SCAN single point (40 atoms, 3×3×3 k-mesh): 7 s on 4 vCPUs (AMD EPYC).", "Our DFT code, HSE06 single point with band energies (40 atoms, 3×3×3 k-mesh, bands at 4 k-points): 1.7 min on 32 vCPUs (AMD EPYC).", "Our DFT code, r²SCAN single point with band energies (40 atoms, 32 k-points, bands at 4 k-points): 18 s on 4 vCPUs (AMD EPYC).", "Our DFT code, r²SCAN DFPT Γ-point phonons, permittivity and Born charges with their ground state (40 atoms, 3×3×3 k-mesh, further k-points of its own for the field's response): 2.6 min on 16 vCPUs (AMD EPYC).", "pydefect, finite-size charge corrections, 62 runs: 2 to 4 s each on 4 vCPUs (AMD EPYC), summing to 2.8 min.", "Its runs, timed or not, include those on the perfect crystal, and the semilocal search for the defect's structures."]}}